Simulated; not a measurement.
{"formula": "MnPt2Zn", "space_group": "P4/mmm", "property": "magnetic ground state among collinear orders", "method": {"name": "r²SCAN", "program": "dft", "known_error": "On metals of V to Ni other than oxides and halides in our tests, it told rightly whether a magnet has a net moment or is an antiferromagnet in 82 of 96, made strong magnets' net moments 14% too large on average, and gave moments to 13 of 22 that have no magnetic order. Its competing phases and elements may have used any of our builds. Put on one zero, their energies agreed within 0.13 meV per atom in nine of ten, but about one magnetic run in fifty ended in another state."}, "notes": ["The moments are spins alone, and a site's is that within a sphere whose radius is about 0.4 of its atom's shortest bond.", "The values with spin–orbit coupling rest on a further run, with no atom moved and the spins started along c. All the others leave it out.", "Plain r²SCAN's moments in the antiferromagnetic metals that we tested were about right where the measured ones are large, but 1 to 2 μB too high where those are about 2 μB or less. Plain r²SCAN also gives moments, small or large, to many metals that have no magnetic order."], "caution": "Some of these results are doubtful; see the notes after them.", "structure": {"cell": {"a": 4.042, "c": 3.554}, "sites": [["Mn", "1a", 0, 0, 0], ["Pt", "2e", 0, 0.5, 0.5], ["Zn", "1c", 0.5, 0.5, 0]], "relaxed_in": "r²SCAN", "starting_structure": "a calculated one from the Alexandria database"}, "values": {"magnetic_order": "antiferromagnetic", "kind_of_order_is_decided_in_this_method": true, "net_moment_μB_per_formula_unit": 0.0, "site_moments_μB": {"Mn": [4.07, -4.07]}, "with_spin_orbit": {"sizes_of_spin_moments_μB": {"Mn": 4.06}}, "without_it_on_the_same_k_points": {"sizes_of_spin_moments_μB": {"Mn": 4.08}}, "list_of_orders": [{"order": "the ground state's order (spins opposed in none of the Mn–Mn pairs at 3.55 Å and all at 4.05 Å)", "energy_meV_per_magnetic_atom": -39}, {"order": "spins opposed in all of the Mn–Mn pairs at 3.55 Å and none at 4.05 Å", "energy_meV_per_magnetic_atom": -11.2}, {"order": "parallel spins", "energy_meV_per_magnetic_atom": 0}, {"order": "spins opposed in none of the Mn–Mn pairs at 3.55 Å and half at 4.05 Å", "energy_meV_per_magnetic_atom": 2.1}]}, "ground_state": {"method": "r²SCAN", "program": "dft", "energy_above_hull_meV_per_atom": 23}, "notes_on_the_results": {"notes": ["By their coarse meshes of k-points, the list's energies can be several meV off.", "The crystal lies 23 meV per atom above another structure of this formula, one from the Materials Project in space group I4/mmm.", "Spins are parallel out to 3.55 Å, and opposed in all of the Mn–Mn pairs at 4.04 Å and in all at 5.38 Å. The spins form alternating (110) layers, 2.9 Å apart.", "This is the lowest state found from nine collinear starts. The list's distances and energies, per Mn, are from rougher runs with fewer k-points, on the structure relaxed from parallel spins. With the two compared states relaxed and with the full k-points, this state lies 40 meV per Mn below parallel spins. The list leaves out further states, from +6.7 up."]}}